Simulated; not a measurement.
{"material": "Fe(110) on Si₂N₂O(010) (sinoite structure)", "family": "metal films on covalent crystals", "design": {"metal": "Fe(110)", "substrate": "Si2N2O(010)"}, "interface": "Fe(110) on Si₂N₂O(010) (sinoite structure)", "metal_structure": "bcc", "model": "A clean film on a clean face, at 0 K. It is strained to a common cell with at least six of its atoms to a layer, and never to a smaller one or a multiple of that, even where the two lattices match, so it usually meets the face at many different sites. The work of adhesion is the work to part them, or twice the metal's surface energy if that is less. The contact angle follows from it by the Young–Dupré equation.", "method": "r²SCAN+rVV10 with PAW at 450 eV, in the DFT code. The learned potential PET-MAD searched for the face's reconstruction and the film's placing, and DFT relaxed the lowest that it found, with the ceramic's lower half held and the film's outer layers rigid. There is no dipole correction. Each material's crystal and surface energy, and an insulator's band edges, were calculated once beforehand, and aren't among this design's timed runs.", "check_against_measurements": {"summary": "This method failed its check. The work of adhesion was compared with published wetting, mostly read at second hand. Nearly all is of liquid drops, whose works were divided by 0.78, the median ratio of the liquids' measured tensions to the calculated surface energies. On 27 pairs, changes were 0.65 J/m² off, where 0.45 was allowed and predicting none gives 0.61, and the values were 0.7 J/m² too high on average, perhaps because the measured faces were oxidised. Changes of metal on one crystal were 0.44 off, against 0.70, and changes of crystal 0.92, against 0.36. The angle was not scored, and the height and the barrier are unchecked. Only six of the listed crystals were compared, and no film of Sb, Bi or a compound.", "properties": {}}, "warnings": ["PET-MAD has no spin and distorts iron films, so this placing is little better than random. A defect left in the film can lower the work by about 0.25 J/m².", "The pair was screened for reactions by a potential with no spin, which can miss this metal's."], "work_of_adhesion_J_per_m2": 2.53, "work_to_part_J_per_m2": 2.53, "work_to_part_before_sides_relax_J_per_m2": 4.09, "work_to_part_by_PET_MAD_J_per_m2": 2.69, "given_back_as_sides_relax_J_per_m2": {"film": 0.14, "ceramic": 1.42}, "contact_angle_degrees": 96, "metal_surface_energy_J_per_m2": 2.84, "ceramic_surface_energy_mean_of_both_faces_J_per_m2": 2.42, "first_layer_above_highest_ceramic_atom_angstrom": 1.68, "first_layer_to_nearest_ceramic_atom": {"Fe–N": {"least_angstrom": 1.98, "mean_angstrom": 2.55, "film_atoms": 15, "film_atoms_near_the_least": 8, "near_means_within_angstrom": 0.35}, "Fe–Si": {"least_angstrom": 2.29, "mean_angstrom": 2.78, "film_atoms": 15, "film_atoms_near_the_least": 7, "near_means_within_angstrom": 0.35}, "Fe–O": {"least_angstrom": 2.73, "mean_angstrom": 3.3, "film_atoms": 15, "film_atoms_near_the_least": 6, "near_means_within_angstrom": 0.35}}, "in_the_top_angstrom_of_a_cell_of_the_bare_face": "2 N, 2 O and 2 Si", "area_angstrom2": 85.9, "film_principal_strains": [0.0332, -0.0379], "angle_as_laid_between_film_shortest_in_plane_bond_and_face_shortest_repeat_degrees": 27.6, "k_mesh": [5, 2, 1], "electron_barrier_with_HSE06_edges_eV": 3.93, "ceramic_HSE06_gap_on_its_mesh_eV": 6.68, "barrier_range_over_the_middle_atoms_eV": 0.37, "barrier_definition": "The bulk's HSE06 conduction edge, lined up on the electrostatic potential at the slab's middle atoms, less the slab's r²SCAN+rVV10 Fermi level. The range is the span of those atoms' line-ups. That span is between single sites of a thin, relaxed slab, and isn't the mean's error. In 173 test designs the innermost atoms alone moved the mean by at most about 0.25 eV.", "bulk_HSE06_and_r2SCAN_edges_seconds_on_16_CPUs": 11, "crystals": ["Si₂N₂O is indexed in Cmc21, with a = 8.867 Å, b = 5.481 Å, c = 4.845 Å, as DFT relaxed it. It started from the Crystallography Open Database's entry 2000185, which PET-MAD relaxed first."], "structure_relaxed_by_PET_MAD": {"cell_angstrom": [[0.0, 4.845, 0.0], [-17.734, 0.0, 0.0], [0.0, 0.0, 25.289]], "elements": ["N", "N", "N", "N", "Si", "Si", "Si", "Si", "O", "O", "O", "O", "Si", "Si", "Si", "Si", "N", "N", "N", "N", "N", "N", "N", "N", "Si", "Si", "Si", "Si", "O", "O", "O", "O", "Si", "Si", "Si", "Si", "N", "N", "N", "N", "N", "N", "N", "N", "Si", "Si", "Si", "Si", "O", "O", "O", "O", "Si", "Si", "Si", "Si", "N", "N", "N", "N", "Fe", "Fe", "Fe", "Fe", "Fe", "Fe", "Fe", "Fe", "Fe", "Fe", "Fe", "Fe", "Fe", "Fe", "Fe", "Fe", "Fe", "Fe", "Fe", "Fe", "Fe", "Fe", "Fe", "Fe", "Fe", "Fe", "Fe", "Fe", "Fe", "Fe", "Fe", "Fe", "Fe", "Fe", "Fe", "Fe", "Fe", "Fe", "Fe", "Fe", "Fe", "Fe", "Fe", "Fe", "Fe", "Fe", "Fe", "Fe", "Fe", "Fe", "Fe", "Fe", "Fe", "Fe", "Fe", "Fe", "Fe", "Fe", "Fe", "Fe"], "positions_angstrom": [[-6.323, 4.122, 5.5], [-15.19, 4.122, 5.5], [-2.544, 4.122, 5.5], [-11.411, 4.122, 5.5], [-5.902, 2.63, 5.893], [-14.768, 2.63, 5.893], [-2.966, 2.63, 5.892], [-11.832, 2.63, 5.892], [-4.434, 2.021, 5.568], [-13.3, 2.021, 5.568], [-0.0, 4.723, 6.425], [-8.867, 4.723, 6.425], [-7.265, 4.827, 6.689], [-16.132, 4.827, 6.689], [-1.602, 4.827, 6.689], [-10.469, 4.827, 6.689], [-6.849, 1.662, 6.904], [-15.716, 1.662, 6.904], [-2.018, 1.662, 6.904], [-10.885, 1.662, 6.904], [-1.917, 4.1, 8.267], [-10.784, 4.1, 8.267], [-6.95, 4.1, 8.267], [-15.817, 4.1, 8.267], [-1.562, 2.424, 8.415], [-10.429, 2.424, 8.415], [-7.304, 2.424, 8.415], [-16.171, 2.424, 8.415], [0.0, 2.158, 8.77], [-8.867, 2.158, 8.77], [-4.431, 4.616, 9.161], [-13.294, 4.591, 9.237], [-2.851, 0.026, 9.501], [-11.702, -0.018, 9.527], [-6.011, -0.014, 9.499], [-14.891, -0.021, 9.52], [-2.484, 1.701, 9.654], [-11.322, 1.653, 9.689], [-6.387, 1.653, 9.645], [-15.246, 1.656, 9.655], [-6.386, 4.05, 11.0], [-15.291, 4.058, 11.03], [-2.527, 4.164, 11.043], [-11.295, 4.059, 11.03], [-5.99, 2.4, 11.139], [-14.873, 2.408, 11.156], [-2.842, 2.496, 11.147], [-11.702, 2.407, 11.195], [-4.411, 2.172, 11.397], [-13.291, 2.243, 11.442], [-0.043, 4.938, 11.449], [-8.856, 4.59, 11.959], [-7.213, -0.093, 12.346], [-16.327, -0.023, 12.21], [-1.491, 0.097, 12.233], [-10.488, -0.064, 12.387], [-6.752, 1.582, 12.445], [-15.601, 1.579, 12.484], [-1.993, 1.775, 12.454], [-11.031, 1.595, 12.584], [-18.548, 7.195, 13.938], [-16.984, 5.007, 14.413], [-16.294, 7.537, 13.896], [-20.909, 6.667, 14.015], [-19.394, 4.655, 14.444], [-23.209, 6.431, 13.997], [-21.847, 4.487, 14.268], [-25.53, 6.798, 14.011], [-24.274, 4.074, 14.402], [-27.702, 6.454, 14.26], [-26.724, 8.941, 14.047], [-30.023, 5.899, 14.18], [-29.219, 8.276, 14.065], [-32.448, 5.731, 14.14], [-31.488, 8.017, 14.024], [-17.535, 8.292, 15.904], [-16.054, 6.401, 15.953], [-15.187, 3.901, 15.771], [-19.868, 7.842, 15.862], [-18.425, 6.026, 15.976], [-22.207, 7.651, 15.821], [-20.862, 5.61, 16.014], [-24.475, 7.252, 15.942], [-23.211, 5.309, 15.989], [-26.717, 7.555, 15.974], [-25.767, 5.176, 15.906], [-29.097, 7.045, 16.017], [-28.163, 4.654, 15.841], [-31.427, 6.765, 15.928], [-30.528, 4.263, 15.854], [-18.525, 7.549, 17.77], [-17.342, 5.288, 17.77], [-16.16, 7.872, 17.77], [-20.889, 7.226, 17.77], [-19.707, 4.965, 17.77], [-23.254, 6.903, 17.77], [-22.071, 4.642, 17.77], [-25.618, 6.58, 17.77], [-24.436, 4.319, 17.77], [-27.982, 6.257, 17.77], [-26.8, 8.841, 17.77], [-30.347, 5.934, 17.77], [-29.165, 8.518, 17.77], [-32.711, 5.611, 17.77], [-31.529, 8.195, 17.77], [-17.933, 8.841, 19.789], [-16.751, 6.58, 19.789], [-15.569, 4.319, 19.789], [-20.298, 8.518, 19.789], [-19.116, 6.257, 19.789], [-22.662, 8.195, 19.789], [-21.48, 5.934, 19.789], [-25.027, 7.872, 19.789], [-23.845, 5.611, 19.789], [-27.391, 7.549, 19.789], [-26.209, 5.288, 19.789], [-29.756, 7.226, 19.789], [-28.574, 4.965, 19.789], [-32.12, 6.903, 19.789], [-30.938, 4.642, 19.789]]}, "structure_relaxed_by_DFT": {"cell_angstrom": [[0.0, 4.845, 0.0], [-17.734, 0.0, 0.0], [0.0, 0.0, 25.289]], "elements": ["N", "N", "N", "N", "Si", "Si", "Si", "Si", "O", "O", "O", "O", "Si", "Si", "Si", "Si", "N", "N", "N", "N", "N", "N", "N", "N", "Si", "Si", "Si", "Si", "O", "O", "O", "O", "Si", "Si", "Si", "Si", "N", "N", "N", "N", "N", "N", "N", "N", "Si", "Si", "Si", "Si", "O", "O", "O", "O", "Si", "Si", "Si", "Si", "N", "N", "N", "N", "Fe", "Fe", "Fe", "Fe", "Fe", "Fe", "Fe", "Fe", "Fe", "Fe", "Fe", "Fe", "Fe", "Fe", "Fe", "Fe", "Fe", "Fe", "Fe", "Fe", "Fe", "Fe", "Fe", "Fe", "Fe", "Fe", "Fe", "Fe", "Fe", "Fe", "Fe", "Fe", "Fe", "Fe", "Fe", "Fe", "Fe", "Fe", "Fe", "Fe", "Fe", "Fe", "Fe", "Fe", "Fe", "Fe", "Fe", "Fe", "Fe", "Fe", "Fe", "Fe", "Fe", "Fe", "Fe", "Fe", "Fe", "Fe", "Fe", "Fe"], "positions_angstrom": [[-6.323, 4.122, 5.5], [-15.19, 4.122, 5.5], [-2.544, 4.122, 5.5], [-11.411, 4.122, 5.5], [-5.902, 2.63, 5.893], [-14.768, 2.63, 5.893], [-2.966, 2.63, 5.892], [-11.832, 2.63, 5.892], [-4.434, 2.021, 5.568], [-13.3, 2.021, 5.568], [-0.0, 4.723, 6.425], [-8.867, 4.723, 6.425], [-7.265, 4.827, 6.689], [-16.132, 4.827, 6.689], [-1.602, 4.827, 6.689], [-10.469, 4.827, 6.689], [-6.849, 1.662, 6.904], [-15.716, 1.662, 6.904], [-2.018, 1.662, 6.904], [-10.885, 1.662, 6.904], [-1.917, 4.1, 8.267], [-10.784, 4.1, 8.267], [-6.95, 4.1, 8.267], [-15.817, 4.1, 8.267], [-1.562, 2.424, 8.415], [-10.429, 2.424, 8.415], [-7.304, 2.424, 8.415], [-16.171, 2.424, 8.415], [0.0, 2.158, 8.77], [-8.867, 2.158, 8.77], [-4.43, 4.6, 9.116], [-13.295, 4.578, 9.147], [-2.864, 0.021, 9.489], [-11.72, -0.029, 9.505], [-5.999, -0.01, 9.492], [-14.865, -0.009, 9.483], [-2.51, 1.703, 9.648], [-11.364, 1.647, 9.655], [-6.355, 1.667, 9.639], [-15.229, 1.666, 9.646], [-6.336, 4.074, 11.014], [-15.23, 4.082, 10.996], [-2.539, 4.16, 11.028], [-11.366, 4.029, 11.01], [-5.99, 2.41, 11.152], [-14.886, 2.416, 11.165], [-2.838, 2.484, 11.161], [-11.738, 2.375, 11.176], [-4.408, 2.153, 11.512], [-13.321, 2.165, 11.52], [-0.017, 4.916, 11.365], [-8.868, 4.857, 11.426], [-7.39, -0.002, 12.176], [-16.288, 0.03, 12.107], [-1.466, 0.114, 12.169], [-10.338, -0.046, 12.185], [-6.796, 1.621, 12.435], [-15.72, 1.653, 12.463], [-1.918, 1.789, 12.434], [-11.032, 1.536, 12.493], [-18.472, 7.36, 14.009], [-17.305, 4.963, 14.292], [-16.042, 7.708, 14.036], [-20.796, 6.937, 14.106], [-19.622, 4.648, 14.401], [-23.166, 6.68, 14.017], [-21.966, 4.39, 14.248], [-25.527, 6.563, 14.15], [-24.349, 4.132, 14.35], [-27.86, 6.237, 14.252], [-26.686, 8.841, 14.229], [-30.218, 5.761, 13.997], [-29.0, 8.409, 14.182], [-32.656, 5.43, 14.139], [-31.383, 8.108, 14.217], [-17.833, 8.624, 16.214], [-16.644, 6.407, 16.162], [-15.457, 4.139, 16.177], [-20.218, 8.284, 16.249], [-19.007, 6.086, 16.205], [-22.566, 7.984, 16.182], [-21.378, 5.737, 16.205], [-24.932, 7.73, 16.238], [-23.733, 5.463, 16.205], [-27.291, 7.439, 16.226], [-26.102, 5.185, 16.224], [-29.667, 7.09, 16.163], [-28.469, 4.842, 16.218], [-32.021, 6.738, 16.155], [-30.828, 4.523, 16.164], [-18.432, 7.389, 18.225], [-17.25, 5.128, 18.225], [-16.068, 7.712, 18.225], [-20.797, 7.066, 18.225], [-19.614, 4.805, 18.225], [-23.161, 6.743, 18.225], [-21.979, 4.482, 18.225], [-25.526, 6.42, 18.225], [-24.343, 4.159, 18.225], [-27.89, 6.097, 18.225], [-26.708, 8.681, 18.225], [-30.254, 5.774, 18.225], [-29.072, 8.358, 18.225], [-32.619, 5.451, 18.225], [-31.437, 8.035, 18.225], [-17.841, 8.681, 20.244], [-16.659, 6.42, 20.244], [-15.476, 4.159, 20.244], [-20.206, 8.358, 20.244], [-19.023, 6.097, 20.244], [-22.57, 8.035, 20.244], [-21.388, 5.774, 20.244], [-24.934, 7.712, 20.244], [-23.752, 5.451, 20.244], [-27.299, 7.389, 20.244], [-26.117, 5.128, 20.244], [-29.663, 7.066, 20.244], [-28.481, 4.805, 20.244], [-32.028, 6.743, 20.244], [-30.846, 4.482, 20.244]]}, "run_times": ["search of a film's placings with PET-MAD (120 atoms): 155 s on 16 vCPUs (Intel Xeon).", "r²SCAN+rVV10 relaxation of a slab (120 atoms): 1,697 s on 60 vCPUs (Intel Xeon).", "r²SCAN+rVV10 relaxation of a slab, 5 runs (60 atoms): 55 to 1,010 s each on 16 vCPUs (AMD EPYC, Intel Xeon).", "r²SCAN+rVV10 levels of a slab (120 atoms): 92 s on 60 vCPUs (Intel Xeon)."]}